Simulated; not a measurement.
{"formula": "Sr3Al2TiO8", "space_group": "P-3m1", "property": "band gap", "method": {"name": "HSE06, without phonons or spin–orbit coupling, but for the values that name the coupling", "program": "dft"}, "values": {"band_gap_eV": 4.03, "gap_type": "indirect", "valence_top_at": "K", "conduction_bottom_at": "Γ", "least_direct_gap_eV": 4.16, "least_direct_gap_at": "Γ", "band_gap_with_spin_orbit_eV": 4.02}, "structure": {"cell": {"a": 5.484, "c": 7.001}, "sites": [["Sr", "1a", 0, 0, 0], ["Sr", "2d", "1/3", "2/3", 0.3465], ["Al", "2d", "1/3", "2/3", 0.7816], ["Ti", "1b", 0, 0, 0.5], ["O", "2d", "1/3", "2/3", 0.0226], ["O", "6i", 0.1656, 0.8344, 0.6677]], "relaxed_in": "r²SCAN", "starting_structure": "a calculated one from the Alexandria database"}, "ground_state": {"method": "r²SCAN", "program": "dft", "energy_above_hull_meV_per_atom": 82, "band_gap_eV": 2.88, "magnetic_order": "none"}, "notes_on_the_results": {"notes": ["The gap with spin–orbit coupling is HSE06's, less the 0.01 eV that the coupling takes from the gap in r²SCAN on this structure."], "on_the_method": {"known_error": "In our tests on 35 oxides of early transition metals to which it gave over 4 eV, HSE06's gap was always wider than the measured one, mostly an edge of absorption, by 1.0 eV on average."}}, "run_times": {"this_property": ["HSE06 single point with band energies (14 atoms, 72 k-points, bands at 1 k-point): 17 s on 16 vCPUs (AMD EPYC).", "r²SCAN+SOC single point with band energies (14 atoms, 72 k-points, with a search for the band edges over many further k-points): 10 s on 16 vCPUs (AMD EPYC).", "Together these used 7.2 vCPU-minutes.", "Of these, the runs added for a study of the band edges with spin–orbit coupling (methods run: r²SCAN+SOC) used 2.7 vCPU-minutes.", "A calculation may also rest on runs that weren't added for it."]}}